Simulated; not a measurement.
{"formula": "ScInTe3", "space_group": "Cmc2_1", "property": "point defect", "of": {"defect": "interstitial H"}, "method": {"name": "HSE06 supercell at one k-point, with the atoms held where r²SCAN+rVV10 left them after a search in PBEsol, and corrected for its size", "program": "VASP 6.6.1, with our DFT code for the band gap and the permittivities, and pydefect 0.10.1 for the correction", "known_error": "Hydrogen's levels were 0.09 eV from measured ones on average in eight semiconductors."}, "notes": ["Charges from +1 to −1 were calculated, in a supercell of 50 atoms whose images lie 11.1 Å apart. There, at one mean-value k-point, away from Γ, VASP relaxed eleven defect structures with PBEsol, and then, with r²SCAN+rVV10, the best at each charge that the defect held. A relaxation stops, often at its first step in the second functional, once it is predicted to gain under 4 meV more in the first or 8 meV in the second, and that gain is counted. One that runs out of steps may have up to 50 meV left. The size correction (after Kumagai and Oba) uses a static permittivity of 9.3 to 18.2 by axis.", "Only its likeliest places were calculated, so a lower one may have been missed. Only the nearest neighbours are listed, so longer bonds may be left out.", "The remaining notes are on the crystal's structure and ground state.", "Without spin–orbit coupling, a narrow gap in r²SCAN+rVV10 of a compound of Sb, Te, Hg or Tl can be too wide as well as too narrow.", "With spin–orbit coupling a gap in r²SCAN+rVV10 is usually too narrow, so it needn't be nearer the real one than the gap without."], "values": {"host_band_gap_eV": 1.16, "stable_charges": [1, -1], "transition_levels": [{"charges": "+1/-1", "above_valence_band_eV": 0.95, "below_conduction_band_eV": 0.21}]}, "structure": {"cell": {"a": 4.281, "b": 21.829, "c": 7.065}, "sites": [["Sc", "4a", 0, 0.1675, 0], ["In", "4a", 0, 0.3809, 0.0804], ["Te", "4a", 0, 0.0582, 0.7542], ["Te", "4a", 0, 0.2683, 0.2816], ["Te", "4a", 0, 0.3964, 0.695]], "relaxed_in": "r²SCAN+rVV10", "starting_structure": "a calculated one from the Alexandria database"}, "ground_state": {"method": "r²SCAN+rVV10", "program": "our DFT code", "energy_above_hull_meV_per_atom": 18, "magnetic_order": "none"}, "notes_on_the_results": {"notes": ["VASP then ran HSE06 on two of the defect's structures and on the perfect cell, with the atoms held. Those are the states that were stable in r²SCAN or might become so, and the hybrid hasn't tested any other charge. The valence-band top is the perfect cell's highest level, moved by r²SCAN's step from its k-point to the true top, and the gap of 1.2 eV is HSE06's by our DFT code. These values leave out spin–orbit coupling, which narrows the ground state's gap by 0.27 eV.", "As the Fermi level rises through the gap, the defect's charge goes from +1 to −1. (+1/−1) lies 0.95 eV above the valence-band top and 0.21 eV below the conduction-band bottom. It takes more than one electron at once (negative U), and there the charge 0 lies 0.17 eV higher by a hydrogen-like estimate.", "Counting from the valence-band top, the study from r²SCAN+rVV10's energies, in the same gap, has (+1/−1) at 0.82 eV.", "At a charge of +1, it has 1 Te at 1.71 Å. At a charge of −1, it has 2 In at 1.96 to 2.03 Å."]}, "run_times": {"this_property": ["Our DFT code, r²SCAN single point, 2 runs (10 atoms): 9 s (36 k-points) and 17 s (120 k-points) on 4 vCPUs (AMD EPYC 9R45).", "Our DFT code, r²SCAN single point with band energies (10 atoms, 60 k-points, bands at 103 k-points): 14 s on 16 vCPUs (AMD EPYC).", "Our DFT code, r²SCAN single point with band energies, 2 runs (10 atoms): 17 s (60 k-points, bands at 16 k-points) and 19 s (80 k-points, bands at 4 k-points) on 4 vCPUs.", "Our DFT code, HSE06 single point (10 atoms, 80 k-points): 1.8 min on 32 vCPUs (AMD EPYC).", "Our DFT code, r²SCAN DFPT Γ-point phonons, permittivity and Born charges with their ground state (10 atoms, 60 k-points, 240-point k-mesh for the density and further k-points of its own for the field's response): 16 min on 4 vCPUs (Intel Xeon Platinum 8488C).", "pydefect, finite-size charge corrections, 15 runs: 2 s each on 4 vCPUs (AMD EPYC), summing to 30 s.", "Its runs, timed or not, include those on the perfect crystal, and the semilocal search for the defect's structures."]}}